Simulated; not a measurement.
{"material": "amorphous Al₀.₇Mg₀.₃O₁.₃₅ on GaAs", "family": "amorphous insulators on silicon, germanium and other cubic channels", "design": {"channel": "GaAs", "host": "Al", "guest": "Mg", "share": 0.3, "nitrogen": 0}, "what": "one periodic stack of amorphous Al₀.₇Mg₀.₃O₁.₃₅ and GaAs(001), with two interfaces", "formula": "Al46Ga48Mg20As40O101", "method": "A stack is periodic, with two abrupt interfaces on GaAs(001), and has no native oxide, interlayer, hydrogen or fixed charge. Both of the channel's faces end in Ga. The insulator has just enough extra anions to take the electrons of the faces' cut bonds. The insulator was melted and quenched between the faces by the learned potential PET-MAD, with every mass set to 25 u, under restraints that keep the channel whole, its back bonds free of anions, the anions apart and the film unpolarised. Then r²SCAN relaxed it for up to about eight steps at one k-point, with the channel's inner planes held, and lined up the two sides by the potentials at their atoms. The insulator's edges are medians over 6 cells of the glass alone, which PET-MAD quenched and r²SCAN relaxed. They are from PBE0 with 1/ε∞ of exact exchange, in one snapshot of PET-MAD's zero-point and 300 K vibrations. The channel's edges are HSE06's at r²SCAN's lattice, with the valence edge raised as spin–orbit coupling raises r²SCAN's. The code is our DFT code, but for the channel's lattice and spin–orbit shift and the glass's ε∞, which are VASP's.", "check_against_measurements": {"summary": "This method failed its check, against internal photoemission from one group on 12 channels and photoemission from seven groups on silicon. Between channels, a change in the insulator's conduction edge over the channel's valence edge was 0.68 eV off (root mean square), where 0.5 was allowed and predicting no change gives 0.70. A change of insulator was 0.69 eV off for electrons, against 0.64, and 0.87 for holes, against 0.92. Without silica, both were about twice as far off as predicting no change. Against internal photoemission, the conduction edges of insulators other than silica lay 0.5 eV too low on silicon, on average, and 0.5 eV too high on germanium. Barriers for holes were 0.7 eV too high on average, and Al₂O₃'s and HfO₂'s on silicon 0.9 to 2.3 eV too high. Nine of the alloy channels weren't compared, SiGe among them. The channel's gap, which the barrier for electrons subtracts, is unchecked, as are the density, the permittivity and the bonds.", "properties": {}}, "caveats": ["The potential feels no long-range field, and it sets where the ions near the interface end up, and so the interface's dipole. Melting eight pairs again in r²SCAN moved their mean barriers by up to 0.7 eV, and the standard errors leave that out.", "A stack has a gap if r²SCAN gives it over 0.3 eV at its one k-point. The others are averaged in, and the mean is unsound if they are the majority.", "By our own rule, a cell is partly crystallised if its cations' strongest Bragg peak is over half a perfect crystal's. Glassy ones have 0.15 to 0.4 of it, and some lie between.", "The hybrid's gaps of these glasses can miss those of real films by about 2 eV either way. Silica's is 9.9 eV against a measured 8.9 (Afanas'ev and Stesmans, 2000)."], "against_photoemission": "This very pair wasn't compared. In the check's Al₂O₃ on GaAs, the insulator's conduction edge over the channel's valence edge is 0.12 eV below one group's measured value, and the barrier for holes is 1.19 eV above what follows from that group's gap of the insulator. This design may miss by another amount.", "this_stack": {"electron_barrier_ev": 1.919, "hole_barrier_ev": 3.806, "r2scan_gap_at_one_k_point_ev": 1.571}, "mean_of_all_stacks": {"electron_barrier_ev": 2.121, "hole_barrier_ev": 3.603, "percent_with_a_gap": 100.0}, "partly_crystallised": false, "strongest_bragg_peak_of_the_cations": 0.212, "mean_atom_of_the_channel_faces": {"bonds_to_insulator_anions": 2.0, "bonds_to_insulator_cations": 0.312, "bonds_along_the_face": 0.0, "share_with_under_four_bonds": 0.062}, "largest_force_left_ev_angstrom": 0.084, "quench_ps": 13.8, "structure_from_learned_potential": {"lattice_angstrom": [[11.336, 0.0, 0.0], [0.0, 11.336, 0.0], [0.0, 0.0, 32.646]], "sites_fractional": [["Ga", 0.026, 0.0078, 0.4373], ["Ga", 0.2485, 0.2568, 0.4231], ["Ga", 0.9955, 0.5212, 0.435], ["Ga", 0.2195, 0.7071, 0.4173], ["Ga", 0.4788, 0.0303, 0.4355], ["Ga", 0.7266, 0.2125, 0.4296], ["Ga", 0.4712, 0.4541, 0.4411], ["Ga", 0.7878, 0.7841, 0.4434], ["As", 0.1132, 0.3873, 0.3902], ["As", 0.3753, 0.1332, 0.3823], ["As", 0.1301, 0.8779, 0.3885], ["As", 0.3853, 0.6057, 0.3921], ["As", 0.6244, 0.372, 0.3933], ["As", 0.8826, 0.115, 0.392], ["As", 0.6188, 0.8779, 0.4007], ["As", 0.8713, 0.6415, 0.3914], ["Ga", 0.997, 0.2501, 0.3479], ["Ga", 0.2532, 0.0005, 0.3443], ["Ga", 0.9987, 0.752, 0.346], ["Ga", 0.2476, 0.4977, 0.3462], ["Ga", 0.5071, 0.2562, 0.3447], ["Ga", 0.745, 0.9935, 0.3502], ["Ga", 0.507, 0.7523, 0.3505], ["Ga", 0.7515, 0.5036, 0.3489], ["As", 0.125, 0.125, 0.3039], ["As", 0.375, 0.375, 0.3039], ["As", 0.125, 0.625, 0.3039], ["As", 0.375, 0.875, 0.3039], ["As", 0.625, 0.125, 0.3039], ["As", 0.875, 0.375, 0.3039], ["As", 0.625, 0.625, 0.3039], ["As", 0.875, 0.875, 0.3039], ["Ga", 0.0, 0.0, 0.2604], ["Ga", 0.25, 0.25, 0.2604], ["Ga", 0.0, 0.5, 0.2604], ["Ga", 0.25, 0.75, 0.2604], ["Ga", 0.5, 0.0, 0.2604], ["Ga", 0.75, 0.25, 0.2604], ["Ga", 0.5, 0.5, 0.2604], ["Ga", 0.75, 0.75, 0.2604], ["As", 0.125, 0.375, 0.217], ["As", 0.375, 0.125, 0.217], ["As", 0.125, 0.875, 0.217], ["As", 0.375, 0.625, 0.217], ["As", 0.625, 0.375, 0.217], ["As", 0.875, 0.125, 0.217], ["As", 0.625, 0.875, 0.217], ["As", 0.875, 0.625, 0.217], ["Ga", 0.0, 0.25, 0.1736], ["Ga", 0.25, 0.0, 0.1736], ["Ga", 0.0, 0.75, 0.1736], ["Ga", 0.25, 0.5, 0.1736], ["Ga", 0.5, 0.25, 0.1736], ["Ga", 0.75, 0.0, 0.1736], ["Ga", 0.5, 0.75, 0.1736], ["Ga", 0.75, 0.5, 0.1736], ["As", 0.125, 0.125, 0.1302], ["As", 0.375, 0.375, 0.1302], ["As", 0.125, 0.625, 0.1302], ["As", 0.375, 0.875, 0.1302], ["As", 0.625, 0.125, 0.1302], ["As", 0.875, 0.375, 0.1302], ["As", 0.625, 0.625, 0.1302], ["As", 0.875, 0.875, 0.1302], ["Ga", 0.0017, 0.9993, 0.0872], ["Ga", 0.2511, 0.2525, 0.0857], ["Ga", 0.9971, 0.5066, 0.0863], ["Ga", 0.2508, 0.7524, 0.0857], ["Ga", 0.4932, 0.0087, 0.086], ["Ga", 0.7415, 0.2556, 0.0861], ["Ga", 0.5072, 0.4966, 0.0835], ["Ga", 0.7458, 0.7499, 0.0844], ["As", 0.1276, 0.3844, 0.044], ["As", 0.3716, 0.1354, 0.0376], ["As", 0.1337, 0.8851, 0.0424], ["As", 0.3798, 0.6275, 0.0408], ["As", 0.6253, 0.3691, 0.0341], ["As", 0.8731, 0.1315, 0.0475], ["As", 0.6091, 0.8796, 0.044], ["As", 0.8753, 0.6224, 0.0397], ["Ga", 0.0046, 0.2486, 0.0055], ["Ga", 0.2213, 0.0386, 0.9945], ["Ga", 0.9935, 0.7728, 0.0029], ["Ga", 0.2636, 0.4944, 0.9991], ["Ga", 0.4742, 0.263, 0.9854], ["Ga", 0.7596, 0.9905, 0.0088], ["Ga", 0.4942, 0.7511, 0.9942], ["Ga", 0.7865, 0.465, 0.9928], ["O", 0.1288, 0.5483, 0.548], ["O", 0.4238, 0.532, 0.8174], ["O", 0.8339, 0.0942, 0.6115], ["O", 0.1109, 0.7119, 0.616], ["O", 0.5745, 0.3027, 0.6066], ["O", 0.6673, 0.5628, 0.7871], ["Al", 0.5468, 0.0065, 0.7055], ["Al", 0.0369, 0.6084, 0.7197], ["Al", 0.0873, 0.048, 0.8309], ["Al", 0.9416, 0.9103, 0.7194], ["O", 0.5617, 0.722, 0.5484], ["O", 0.5255, 0.7681, 0.7984], ["O", 0.0823, 0.6756, 0.8671], ["Al", 0.0715, 0.172, 0.678], ["Al", 0.6298, 0.0839, 0.9188], ["O", 0.0654, 0.1884, 0.6243], ["Al", 0.0916, 0.6371, 0.9217], ["O", 0.6698, 0.0709, 0.5492], ["Mg", 0.5312, 0.1389, 0.5854], ["Al", 0.2219, 0.0951, 0.7521], ["Al", 0.8128, 0.4821, 0.5843], ["Mg", 0.1971, 0.1366, 0.589], ["Al", 0.3689, 0.0104, 0.6287], ["O", 0.3167, 0.3452, 0.874], ["Al", 0.6293, 0.8608, 0.7752], ["O", 0.0657, 0.7514, 0.5271], ["O", 0.2217, 0.701, 0.7932], ["Al", 0.9425, 0.6718, 0.8407], ["O", 0.134, 0.3667, 0.915], ["O", 0.0348, 0.755, 0.949], ["O", 0.3343, 0.3963, 0.7573], ["O", 0.7683, 0.3185, 0.7021], ["O", 0.9646, 0.5427, 0.9191], ["Al", 0.5541, 0.8645, 0.8496], ["O", 0.2097, 0.1619, 0.7036], ["Al", 0.8237, 0.6253, 0.9181], ["Al", 0.1939, 0.7684, 0.8411], ["O", 0.8871, 0.6149, 0.572], ["O", 0.7341, 0.4277, 0.5389], ["Mg", 0.4323, 0.4221, 0.6289], ["O", 0.7386, 0.0178, 0.9514], ["O", 0.9005, 0.5333, 0.7184], ["Al", 0.6545, 0.1604, 0.5069], ["O", 0.9276, 0.8035, 0.8168], ["Mg", 0.3889, 0.2223, 0.504], ["O", 0.107, 0.5109, 0.7562], ["Al", 0.7147, 0.8025, 0.6933], ["O", 0.887, 0.8949, 0.9907], ["O", 0.9161, 0.8816, 0.4586], ["O", 0.6832, 0.5171, 0.6092], ["O", 0.5796, 0.9409, 0.901], ["O", 0.552, 0.4689, 0.6714], ["Al", 0.4817, 0.6096, 0.5245], ["Al", 0.7636, 0.5201, 0.8277], ["Mg", 0.3525, 0.2043, 0.6733], ["O", 0.8737, 0.9018, 0.5445], ["O", 0.1328, 0.3987, 0.8253], ["O", 0.7191, 0.2017, 0.7846], ["O", 0.5594, 0.7313, 0.881], ["O", 0.6667, 0.1056, 0.7002], ["Al", 0.1708, 0.6443, 0.5078], ["Al", 0.8728, 0.1389, 0.8811], ["O", 0.4643, 0.5973, 0.7331], ["O", 0.5425, 0.2541, 0.5279], ["O", 0.5346, 0.981, 0.7591], ["O", 0.5315, 0.3052, 0.7373], ["O", 0.572, 0.8607, 0.6908], ["O", 0.9317, 0.2767, 0.889], ["O", 0.6342, 0.7352, 0.9692], ["O", 0.3099, 0.7535, 0.8763], ["O", 0.704, 0.8575, 0.5943], ["Al", 0.6728, 0.2328, 0.7341], ["Mg", 0.7378, 0.5332, 0.4889], ["O", 0.0399, 0.7781, 0.7193], ["O", 0.4123, 0.7746, 0.9453], ["Al", 0.8654, 0.9184, 0.9383], ["O", 0.7695, 0.2364, 0.4829], ["O", 0.3531, 0.3768, 0.9683], ["O", 0.8748, 0.9832, 0.7609], ["O", 0.2213, 0.9781, 0.6201], ["Mg", 0.345, 0.9047, 0.907], ["O", 0.2807, 0.9489, 0.7559], ["O", 0.0319, 0.3142, 0.695], ["Mg", 0.9116, 0.1544, 0.779], ["O", 0.9423, 0.0257, 0.9109], ["O", 0.4229, 0.0474, 0.6785], ["Al", 0.9833, 0.8753, 0.5092], ["Al", 0.5895, 0.3809, 0.5595], ["O", 0.7327, 0.7845, 0.7468], ["Al", 0.2146, 0.0731, 0.4911], ["O", 0.8338, 0.8877, 0.6801], ["Al", 0.907, 0.3754, 0.7182], ["O", 0.9153, 0.3555, 0.9732], ["Mg", 0.8168, 0.0555, 0.6693], ["O", 0.1543, 0.9165, 0.8403], ["O", 0.1297, 0.6234, 0.4555], ["Al", 0.9767, 0.3845, 0.9235], ["Mg", 0.759, 0.6108, 0.7394], ["O", 0.3261, 0.6351, 0.5156], ["O", 0.246, 0.1648, 0.532], ["O", 0.2706, 0.7551, 0.6799], ["O", 0.8055, 0.6272, 0.8645], ["Mg", 0.1074, 0.0836, 0.9213], ["O", 0.8968, 0.4641, 0.4731], ["O", 0.2161, 0.5607, 0.945], ["O", 0.6044, 0.1167, 0.4566], ["Al", 0.4275, 0.2859, 0.7792], ["Al", 0.4216, 0.6759, 0.902], ["O", 0.2473, 0.9998, 0.9408], ["O", 0.0994, 0.1456, 0.9773], ["O", 0.5095, 0.3016, 0.8262], ["Mg", 0.763, 0.7497, 0.5492], ["Mg", 0.254, 0.5253, 0.7932], ["O", 0.9319, 0.3263, 0.7693], ["O", 0.1384, 0.1526, 0.8661], ["O", 0.9608, 0.2308, 0.5472], ["O", 0.4189, 0.5195, 0.9005], ["Al", 0.2145, 0.6314, 0.6483], ["Mg", 0.8864, 0.3283, 0.51], ["Al", 0.4401, 0.425, 0.8558], ["O", 0.4644, 0.4779, 0.5576], ["Mg", 0.2113, 0.7945, 0.7439], ["O", 0.0957, 0.9722, 0.4916], ["Al", 0.4009, 0.9948, 0.7887], ["O", 0.7113, 0.1502, 0.8752], ["O", 0.0937, 0.1083, 0.7807], ["O", 0.7977, 0.7907, 0.917], ["O", 0.7424, 0.5253, 0.9448], ["O", 0.7211, 0.3897, 0.8472], ["O", 0.6928, 0.9102, 0.8219], ["O", 0.3685, 0.053, 0.4769], ["O", 0.3467, 0.3723, 0.6793], ["Mg", 0.6957, 0.3615, 0.6469], ["Al", 0.5176, 0.6162, 0.7859], ["Al", 0.9293, 0.221, 0.598], ["O", 0.7147, 0.6541, 0.682], ["Al", 0.1652, 0.3041, 0.866], ["O", 0.9189, 0.0643, 0.8334], ["Mg", 0.1468, 0.8549, 0.6488], ["O", 0.3648, 0.1637, 0.6124], ["Al", 0.6378, 0.8032, 0.9227], ["Al", 0.0368, 0.6566, 0.5724], ["O", 0.9153, 0.5445, 0.8081], ["Mg", 0.2918, 0.5246, 0.5643], ["Al", 0.6667, 0.2558, 0.8332], ["Al", 0.8481, 0.929, 0.8112], ["O", 0.5176, 0.7057, 0.6329], ["Mg", 0.1879, 0.4022, 0.7101], ["Al", 0.2888, 0.4302, 0.9213], ["O", 0.1295, 0.5519, 0.6817], ["O", 0.5524, 0.5371, 0.4814], ["O", 0.1509, 0.1418, 0.4468], ["O", 0.311, 0.5458, 0.6205], ["Mg", 0.4446, 0.7341, 0.6882], ["O", 0.4314, 0.9559, 0.8386], ["O", 0.5354, 0.1827, 0.9422], ["O", 0.9916, 0.043, 0.6919], ["O", 0.4787, 0.95, 0.5981], ["Al", 0.7778, 0.9869, 0.5761], ["Al", 0.0174, 0.4353, 0.793], ["O", 0.3553, 0.1477, 0.7779], ["Al", 0.451, 0.4398, 0.7154], ["O", 0.3624, 0.3368, 0.4578], ["Al", 0.6166, 0.5952, 0.6478], ["Al", 0.5542, 0.8128, 0.5942], ["O", 0.7648, 0.7022, 0.4903], ["O", 0.8523, 0.3551, 0.6127]]}, "structure_after_r2scan": {"lattice_angstrom": [[11.336, 0.0, 0.0], [0.0, 11.336, 0.0], [0.0, 0.0, 32.646]], "sites_fractional": [["Ga", 0.0264, 0.003, 0.439], ["Ga", 0.248, 0.254, 0.4247], ["Ga", 0.9976, 0.517, 0.4358], ["Ga", 0.2205, 0.7059, 0.4183], ["Ga", 0.4807, 0.0236, 0.4359], ["Ga", 0.7267, 0.2091, 0.4305], ["Ga", 0.4717, 0.4501, 0.4419], ["Ga", 0.7902, 0.7786, 0.4449], ["As", 0.1143, 0.3844, 0.3909], ["As", 0.3756, 0.131, 0.3836], ["As", 0.1299, 0.8761, 0.3892], ["As", 0.386, 0.6047, 0.393], ["As", 0.6244, 0.3687, 0.3942], ["As", 0.8834, 0.1131, 0.3932], ["As", 0.6208, 0.874, 0.4017], ["As", 0.8728, 0.6384, 0.3923], ["Ga", 0.9965, 0.2487, 0.3481], ["Ga", 0.2527, 0.0, 0.3448], ["Ga", 0.9984, 0.7506, 0.3462], ["Ga", 0.2476, 0.4974, 0.3467], ["Ga", 0.5057, 0.2546, 0.3452], ["Ga", 0.7453, 0.9928, 0.3506], ["Ga", 0.5065, 0.7514, 0.3507], ["Ga", 0.7507, 0.5023, 0.3493], ["As", 0.125, 0.125, 0.3039], ["As", 0.375, 0.375, 0.3039], ["As", 0.125, 0.625, 0.3039], ["As", 0.375, 0.875, 0.3039], ["As", 0.625, 0.125, 0.3039], ["As", 0.875, 0.375, 0.3039], ["As", 0.625, 0.625, 0.3039], ["As", 0.875, 0.875, 0.3039], ["Ga", 0.0, 0.0, 0.2604], ["Ga", 0.25, 0.25, 0.2604], ["Ga", 0.0, 0.5, 0.2604], ["Ga", 0.25, 0.75, 0.2604], ["Ga", 0.5, 0.0, 0.2604], ["Ga", 0.75, 0.25, 0.2604], ["Ga", 0.5, 0.5, 0.2604], ["Ga", 0.75, 0.75, 0.2604], ["As", 0.125, 0.375, 0.217], ["As", 0.375, 0.125, 0.217], ["As", 0.125, 0.875, 0.217], ["As", 0.375, 0.625, 0.217], ["As", 0.625, 0.375, 0.217], ["As", 0.875, 0.125, 0.217], ["As", 0.625, 0.875, 0.217], ["As", 0.875, 0.625, 0.217], ["Ga", 0.0, 0.25, 0.1736], ["Ga", 0.25, 0.0, 0.1736], ["Ga", 0.0, 0.75, 0.1736], ["Ga", 0.25, 0.5, 0.1736], ["Ga", 0.5, 0.25, 0.1736], ["Ga", 0.75, 0.0, 0.1736], ["Ga", 0.5, 0.75, 0.1736], ["Ga", 0.75, 0.5, 0.1736], ["As", 0.125, 0.125, 0.1302], ["As", 0.375, 0.375, 0.1302], ["As", 0.125, 0.625, 0.1302], ["As", 0.375, 0.875, 0.1302], ["As", 0.625, 0.125, 0.1302], ["As", 0.875, 0.375, 0.1302], ["As", 0.625, 0.625, 0.1302], ["As", 0.875, 0.875, 0.1302], ["Ga", 0.0034, 0.9971, 0.0871], ["Ga", 0.2524, 0.2498, 0.0857], ["Ga", 0.9976, 0.505, 0.087], ["Ga", 0.2521, 0.7501, 0.0859], ["Ga", 0.4933, 0.0081, 0.0861], ["Ga", 0.7416, 0.2543, 0.0863], ["Ga", 0.5077, 0.4939, 0.0843], ["Ga", 0.7454, 0.7494, 0.0848], ["As", 0.1269, 0.381, 0.0455], ["As", 0.3696, 0.1292, 0.0377], ["As", 0.1352, 0.8812, 0.0423], ["As", 0.3786, 0.621, 0.0431], ["As", 0.6238, 0.3662, 0.0353], ["As", 0.8701, 0.1256, 0.0484], ["As", 0.6068, 0.8752, 0.0452], ["As", 0.8731, 0.6186, 0.0409], ["Ga", 0.0028, 0.2442, 0.0087], ["Ga", 0.2208, 0.0305, 0.9929], ["Ga", 0.9926, 0.7667, 0.0046], ["Ga", 0.263, 0.4887, 0.0006], ["Ga", 0.4738, 0.2577, 0.9871], ["Ga", 0.7578, 0.9828, 0.0096], ["Ga", 0.4922, 0.7414, 0.9956], ["Ga", 0.7861, 0.4604, 0.9949], ["O", 0.1317, 0.5376, 0.5475], ["O", 0.4187, 0.5223, 0.8187], ["O", 0.8351, 0.0842, 0.6125], ["O", 0.112, 0.6972, 0.6159], ["O", 0.5756, 0.293, 0.6073], ["O", 0.6624, 0.5508, 0.789], ["Al", 0.5433, 0.9945, 0.7071], ["Al", 0.0331, 0.5967, 0.7207], ["Al", 0.0831, 0.0349, 0.8336], ["Al", 0.9379, 0.8986, 0.7205], ["O", 0.5654, 0.7124, 0.5499], ["O", 0.5205, 0.7571, 0.8002], ["O", 0.0774, 0.6625, 0.8687], ["Al", 0.0683, 0.16, 0.6793], ["Al", 0.6283, 0.0751, 0.9202], ["O", 0.066, 0.1768, 0.6258], ["Al", 0.0879, 0.6266, 0.9236], ["O", 0.6727, 0.0612, 0.5495], ["Mg", 0.5323, 0.1307, 0.5849], ["Al", 0.2183, 0.0824, 0.7538], ["Al", 0.8142, 0.4709, 0.5852], ["Mg", 0.1974, 0.1285, 0.5891], ["Al", 0.371, 0.0028, 0.629], ["O", 0.3154, 0.3344, 0.876], ["Al", 0.6251, 0.8475, 0.7763], ["O", 0.0686, 0.7422, 0.5281], ["O", 0.2146, 0.6906, 0.7942], ["Al", 0.9382, 0.6604, 0.8419], ["O", 0.1323, 0.3536, 0.9169], ["O", 0.0305, 0.7444, 0.9508], ["O", 0.3311, 0.3842, 0.7587], ["O", 0.766, 0.3063, 0.7036], ["O", 0.961, 0.5316, 0.9212], ["Al", 0.5496, 0.8553, 0.8518], ["O", 0.2056, 0.1479, 0.7054], ["Al", 0.8208, 0.6155, 0.9195], ["Al", 0.1867, 0.7532, 0.8422], ["O", 0.889, 0.6034, 0.5732], ["O", 0.7338, 0.4198, 0.5402], ["Mg", 0.4305, 0.4049, 0.6297], ["O", 0.7386, 0.0091, 0.9525], ["O", 0.8976, 0.5199, 0.7202], ["Al", 0.6566, 0.152, 0.5073], ["O", 0.9295, 0.7968, 0.8209], ["Mg", 0.3908, 0.216, 0.5037], ["O", 0.1041, 0.4996, 0.7575], ["Al", 0.7116, 0.7891, 0.6953], ["O", 0.8864, 0.8883, 0.9926], ["O", 0.9164, 0.878, 0.4607], ["O", 0.6879, 0.5057, 0.6119], ["O", 0.5854, 0.9333, 0.901], ["O", 0.5477, 0.4577, 0.6723], ["Al", 0.485, 0.6014, 0.5252], ["Al", 0.7605, 0.5083, 0.829], ["Mg", 0.3482, 0.1912, 0.6752], ["O", 0.8798, 0.8923, 0.5469], ["O", 0.1287, 0.3893, 0.8272], ["O", 0.7157, 0.1902, 0.7857], ["O", 0.5531, 0.7242, 0.884], ["O", 0.6634, 0.0931, 0.7016], ["Al", 0.1748, 0.6366, 0.5082], ["Al", 0.8674, 0.1259, 0.8827], ["O", 0.46, 0.5846, 0.7346], ["O", 0.5434, 0.2434, 0.5293], ["O", 0.5315, 0.9702, 0.7611], ["O", 0.5287, 0.2934, 0.7386], ["O", 0.5689, 0.8475, 0.6945], ["O", 0.9307, 0.2589, 0.8946], ["O", 0.6346, 0.7389, 0.9719], ["O", 0.3029, 0.7434, 0.8773], ["O", 0.7063, 0.8497, 0.5957], ["Al", 0.6695, 0.2206, 0.7351], ["Mg", 0.7416, 0.5245, 0.4893], ["O", 0.0345, 0.7648, 0.7221], ["O", 0.4002, 0.7498, 0.9506], ["Al", 0.8654, 0.907, 0.9397], ["O", 0.7717, 0.2298, 0.4842], ["O", 0.3517, 0.3705, 0.9706], ["O", 0.8723, 0.9696, 0.7627], ["O", 0.2243, 0.9698, 0.6198], ["Mg", 0.3006, 0.9189, 0.8898], ["O", 0.2771, 0.9361, 0.7581], ["O", 0.03, 0.3018, 0.6966], ["Mg", 0.9104, 0.1402, 0.7794], ["O", 0.9412, 0.0149, 0.9123], ["O", 0.419, 0.0342, 0.6802], ["Al", 0.987, 0.8672, 0.5103], ["Al", 0.5905, 0.371, 0.5599], ["O", 0.7306, 0.7706, 0.749], ["Al", 0.2174, 0.066, 0.4919], ["O", 0.8294, 0.8757, 0.6821], ["Al", 0.9049, 0.3625, 0.7194], ["O", 0.9148, 0.3524, 0.9764], ["Mg", 0.8135, 0.0432, 0.6699], ["O", 0.1607, 0.908, 0.8471], ["O", 0.1323, 0.6188, 0.4562], ["Al", 0.9754, 0.3741, 0.926], ["Mg", 0.7548, 0.5964, 0.7408], ["O", 0.3295, 0.6286, 0.5172], ["O", 0.2509, 0.1568, 0.5332], ["O", 0.2686, 0.7417, 0.68], ["O", 0.8022, 0.6153, 0.866], ["Mg", 0.0972, 0.0915, 0.9238], ["O", 0.9024, 0.4572, 0.4748], ["O", 0.2101, 0.5489, 0.9472], ["O", 0.6051, 0.1122, 0.4572], ["Al", 0.4247, 0.2749, 0.7804], ["Al", 0.4139, 0.671, 0.9049], ["O", 0.2382, 0.9978, 0.9385], ["O", 0.0978, 0.1408, 0.9809], ["O", 0.5066, 0.2933, 0.8277], ["Mg", 0.7656, 0.7409, 0.5503], ["Mg", 0.2512, 0.5147, 0.7935], ["O", 0.9308, 0.3133, 0.7707], ["O", 0.1375, 0.143, 0.8669], ["O", 0.967, 0.2211, 0.5484], ["O", 0.4133, 0.5123, 0.9016], ["Al", 0.2124, 0.6162, 0.6486], ["Mg", 0.8959, 0.3166, 0.5094], ["Al", 0.4363, 0.4172, 0.8573], ["O", 0.4672, 0.4695, 0.5585], ["Mg", 0.2068, 0.7829, 0.7442], ["O", 0.0996, 0.964, 0.4931], ["Al", 0.398, 0.9836, 0.7898], ["O", 0.7081, 0.1413, 0.8763], ["O", 0.0913, 0.0907, 0.7832], ["O", 0.797, 0.7794, 0.9187], ["O", 0.7363, 0.5216, 0.9478], ["O", 0.7229, 0.3769, 0.8488], ["O", 0.689, 0.8978, 0.823], ["O", 0.371, 0.0452, 0.4778], ["O", 0.3434, 0.3591, 0.681], ["Mg", 0.6975, 0.3507, 0.6473], ["Al", 0.5131, 0.6051, 0.7871], ["Al", 0.9311, 0.2106, 0.5987], ["O", 0.709, 0.641, 0.6844], ["Al", 0.165, 0.2945, 0.8671], ["O", 0.9158, 0.0523, 0.8352], ["Mg", 0.1541, 0.8409, 0.6453], ["O", 0.3662, 0.1567, 0.6143], ["Al", 0.6372, 0.797, 0.9238], ["Al", 0.0383, 0.6438, 0.5718], ["O", 0.912, 0.5335, 0.8093], ["Mg", 0.2947, 0.5143, 0.5644], ["Al", 0.6638, 0.2456, 0.834], ["Al", 0.8436, 0.9173, 0.8127], ["O", 0.5192, 0.6971, 0.6339], ["Mg", 0.1849, 0.3911, 0.7109], ["Al", 0.2869, 0.4214, 0.923], ["O", 0.1275, 0.5411, 0.6831], ["O", 0.5556, 0.5294, 0.4827], ["O", 0.151, 0.1393, 0.4493], ["O", 0.3091, 0.5293, 0.6214], ["Mg", 0.4427, 0.7213, 0.6887], ["O", 0.4236, 0.9457, 0.8406], ["O", 0.5378, 0.1746, 0.9453], ["O", 0.9851, 0.0349, 0.6944], ["O", 0.4823, 0.9417, 0.5996], ["Al", 0.7803, 0.9777, 0.5765], ["Al", 0.0146, 0.4243, 0.7941], ["O", 0.3517, 0.1361, 0.7797], ["Al", 0.4478, 0.4276, 0.7163], ["O", 0.362, 0.3343, 0.4596], ["Al", 0.6145, 0.5831, 0.6487], ["Al", 0.5571, 0.8038, 0.5949], ["O", 0.7688, 0.6944, 0.4917], ["O", 0.8542, 0.3436, 0.6138]]}, "definitions": "The barrier for holes is the channel's valence edge less the insulator's, and that for electrons is the insulator's conduction edge less the channel's. By our own rule, the glass's valence edge passes over one filled level for every 20 anions, which in oxides usually puts it 0.2 to 0.7 eV under the highest, and with nitrogen can put it further. Its conduction edge passes over up to as many empty levels that are spread over fewer than ten atoms.", "run_times": ["r²SCAN and HSE06 on the channel's crystal in our DFT code (8 atoms): 46 s on 16 vCPUs (Intel Xeon).", "melt, quench and vibrations of the glass with PET-MAD, 6 runs (127 atoms): 1,155 to 2,069 s each on 4 vCPUs (AMD EPYC, Intel Xeon).", "r²SCAN relaxation of the glass in our DFT code, 6 runs (127 atoms): 81 to 301 s each on 16 vCPUs (AMD EPYC, Intel Xeon).", "levels of the glass in our DFT code, once with HSE06 and twice with dielectric-dependent PBE0, 6 runs (127 atoms): 262 to 543 s each on 16 vCPUs (Intel Xeon).", "melt and quench of the insulator on the channel with PET-MAD, 10 runs (255 atoms): 782 to 1,379 s each on 16 vCPUs (AMD EPYC, Intel Xeon).", "r²SCAN relaxation of the stack in our DFT code, 10 runs (255 atoms): 209 to 495 s each on 16 vCPUs (Intel Xeon)."]}